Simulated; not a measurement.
{"title": "H* + H* → H₂(g), at two bonded surface atoms (Ga–H and P–H) on In₀.₅Ga₀.₅P(110)", "sort": "recombinative desorption", "process": "epitaxy on In₀.₅Ga₀.₅P from the vapour, or its doping, pretreatment or contamination", "equation": "H* + H* → H₂(g)", "surface": "In₀.₅Ga₀.₅P(110): unreconstructed, and the face of cleavage rather than the usual one of growth. It is clean but for the reacting site. The site is two bonded surface atoms (Ga and P), which each bear H. In the equation, * marks a group on the surface.", "series": [{"series": "recombinative desorption, as the crystal changes (reaction: H* + H* → H₂(g); face: (110); cover of the other sites: none; site: two bonded surface atoms)", "what_changes": "the crystal", "here": "In₀.₅Ga₀.₅P, at two bonded surface atoms (Ga–H and P–H)"}, {"series": "recombinative desorption, as the reaction changes (crystal: In₀.₅Ga₀.₅P; face: (110); cover of the other sites: none; site: two bonded surface atoms)", "what_changes": "the reaction", "here": "H* + H* → H₂(g), at two bonded surface atoms (Ga–H and P–H)"}], "method": {"slab": "The slab has 5 atomic layers, and was built at the weighted mean of the r²SCAN+rVV10 lattice constants of GaP and InP. Its atoms are in one fixed random arrangement, apart from the site's, and other arrangements would give other values. Its lowest layer is held, as is the underside's ending of H. The top's reconstruction and cover were chosen, and weren't tested against others. For this record DFT relaxed all but the 24 held atoms of the slab's 74 (Ga₁₅In₁₅P₃₀H₁₄), in a periodic cell of 12.01 by 11.32 Å at 90° (1.36 nm²) that is 25 Å high.", "dft": "Plane-wave PAW DFT in our DFT code, with a cutoff of 510 eV (around which the plane waves fade out), a 2×2 mesh of k-points shifted from Γ by 0.5 and 0.5 of a step, Gaussian smearing of 0.02 eV and a dipole correction. Each gas is one molecule in a box, at the same cutoff. Structures were converged on r²SCAN+rVV10's own forces, to 0.03 eV/Å unless a doubt says otherwise, by our optimiser, in which a learned potential only chooses the next point. Each energy is then a single point with a search for lower electronic states, magnetic ones included. The values in HSE06-D3(BJ), rev-vdW-DF2, RPBE and ωB97M-V are such single points on r²SCAN+rVV10's structures, and not those methods' own minima or saddles. RPBE has no dispersion term, so can put a state that dispersion binds, as it does a large adsorbed molecule, far too high.", "search": "Paths were searched with the potential PET-MAD (PET-MAD-S 1.6, learned from r²SCAN without spin), with D3(BJ) added. From 1 choice of reacting atoms it relaxed 95 poses with the bonds half made, tried to climb from 1 of them to saddles, and drove the bonds from 10 other starts, and found 11 paths, repeats included. One of the lowest paths was then tried in DFT. Each saddle has a negative curvature in DFT, and was followed down on both sides. A lower path, or another reaction altogether, may exist.", "zero_point_terms": "They are harmonic, from the vibrations of 8 atoms at and around the reacting bonds, with all the others held. Each is for r²SCAN+rVV10's own states, and needn't suit a method whose value is between others.", "warnings": "The optimiser's points go through the program's interface for dynamics, which can warn of a trajectory's energy whenever the search jumps to an unrelated structure. A real change of electronic state at a given structure shows against its single point, and is then listed as a doubt."}, "known_errors": ["This sort of step missed our check against measurements. Against 6 measured barriers to the desorption of H₂ from Si, Ge and diamond, and of HCl and HBr from Ge, with zero-point terms added and the lowest of our mechanisms for each, r²SCAN+rVV10 was off by 0.33 eV on average (15% of their mean size), and too high in 4. On the same structures the error was 0.34 eV (15%) in HSE06-D3(BJ), 0.43 eV (19%) in rev-vdW-DF2, 0.49 eV (21%) in RPBE. Of 8 differences over 0.3 eV between those cases, r²SCAN+rVV10 had the right sign in 8, and was off by 0.63 eV (39%) on average. Most of the references rest on desorption peaks with an assumed prefactor, and are uncertain by about 15%. The largest misses, on diamond, are each for one mechanism. ", "In 94 random steps of this kind, a second search with two to four times the tries found a path more than 0.1 eV lower, or one with no barrier, in 6, where barriers averaged 1.0 eV. Six slower ones hadn't ended, and neither search can find a mechanism that wasn't among its routes.", "On our structures, mostly of non-metals, VASP's single points repeated 133 of r²SCAN+rVV10's barriers to 0.008 eV on average (1% of their mean size), and 159 reaction energies to 0.012 eV (1%). A finer k-mesh moved such values by under 0.01 eV on average (under 1%), and by 0.17 eV at most.", "Energies are electronic ones, extrapolated to no smearing, with no zero-point, thermal or entropy terms and no spin–orbit coupling. They hold for this slab and coverage, and the slab's size wasn't varied for this case."], "doubts": ["Some of these results are doubtful; see the notes after them."], "reacting_bonds": {"site_and_mechanism": "the two groups join and leave", "bonds_to_form": ["H73–H74"], "bonds_to_break": ["Ga8–H73", "P4–H74"]}, "outcome": "One saddle was found on the path.", "values": [{"quantity": "barrier", "definition": "The energy of the saddle less that of the surface before the step. The path itself starts 0.58 eV above the latter, and no barrier between those two was calculated.", "eV": {"r²SCAN+rVV10": 1.61, "HSE06-D3(BJ)": 1.69, "rev-vdW-DF2": 1.54, "RPBE": 1.52, "ωB97M-V": 1.87}, "agreement": "The slab's 4 methods with dispersion span 0.33 eV, or 20% of r²SCAN+rVV10's value.", "zero_point_term_to_add_eV": {"r²SCAN+rVV10": -0.1}}, {"quantity": "reverse barrier", "definition": "The energy of the saddle less that of the path's end.", "eV": {"r²SCAN+rVV10": 1.3, "HSE06-D3(BJ)": 1.36, "rev-vdW-DF2": 1.35, "RPBE": 1.38, "ωB97M-V": 1.56}, "agreement": "The slab's 4 methods with dispersion span 0.26 eV, or 20% of r²SCAN+rVV10's value.", "zero_point_term_to_add_eV": {"r²SCAN+rVV10": -0.03}}, {"quantity": "reaction energy", "definition": "The energy of the products apart less that of the surface before the step. It's negative where the step releases energy. The surface after is the lowest of 2 relaxed forms.", "eV": {"r²SCAN+rVV10": 0.39, "HSE06-D3(BJ)": 0.44, "rev-vdW-DF2": 0.26, "RPBE": 0.08, "ωB97M-V": 0.43}, "agreement": "The slab's 4 methods with dispersion agree on the sign, and span 0.18 eV, or 46% of r²SCAN+rVV10's value. RPBE, without dispersion, has the same sign as r²SCAN+rVV10.", "zero_point_term_to_add_eV": {"r²SCAN+rVV10": -0.14}}, {"quantity": "reaction energy before anything leaves", "definition": "The energy of the path's end less that of the surface before the step.", "eV": {"r²SCAN+rVV10": 0.31, "HSE06-D3(BJ)": 0.33, "rev-vdW-DF2": 0.19, "RPBE": 0.14, "ωB97M-V": 0.32}, "agreement": "The slab's 4 methods with dispersion agree on the sign, and span 0.14 eV, or 45% of r²SCAN+rVV10's value. RPBE, without dispersion, has the same sign as r²SCAN+rVV10.", "zero_point_term_to_add_eV": {"r²SCAN+rVV10": -0.07}}, {"quantity": "desorption energy of what leaves", "definition": "The energy of the products apart less that of the path's end. It includes the surface's relaxation afterwards, and no barrier to it was searched for.", "eV": {"r²SCAN+rVV10": 0.08, "HSE06-D3(BJ)": 0.11, "rev-vdW-DF2": 0.07, "RPBE": -0.06, "ωB97M-V": 0.11}, "agreement": "The slab's 4 methods with dispersion agree on the sign, and span 0.04 eV. RPBE, without dispersion, has the opposite sign to r²SCAN+rVV10.", "zero_point_term_to_add_eV": {"r²SCAN+rVV10": -0.06}}], "rate_constants": {"about": "log₁₀ of rates in s⁻¹ over one saddle at one site, by harmonic transition-state theory. Each takes its method's energies, and r²SCAN+rVV10's quantum vibrations of the atoms that the zero-point terms cover, with those under 50 cm⁻¹ raised to that. The spread is that of the methods with dispersion. It isn't the whole error, since tunnelling, other paths, anharmonic motion and the other atoms' entropy are left out. None is given where a barrier is too low for the theory, or from a molecule that the method binds by under 3kT. They haven't been checked against measurements, and aren't rates of growth or etching.", "tables": [{"of": "From the surface before the step over the saddle.", "rates": [{"celsius": 400, "log10_per_second": {"r²SCAN+rVV10": 1.7, "HSE06-D3(BJ)": 1.1, "rev-vdW-DF2": 2.2, "RPBE": 2.4, "ωB97M-V": -0.3}, "spread_in_decades": 2.5}, {"celsius": 550, "log10_per_second": {"r²SCAN+rVV10": 3.8, "HSE06-D3(BJ)": 3.3, "rev-vdW-DF2": 4.2, "RPBE": 4.4, "ωB97M-V": 2.2}, "spread_in_decades": 2.0}, {"celsius": 700, "log10_per_second": {"r²SCAN+rVV10": 5.3, "HSE06-D3(BJ)": 4.9, "rev-vdW-DF2": 5.6, "RPBE": 5.8, "ωB97M-V": 3.9}, "spread_in_decades": 1.7}]}]}, "states": {"about": "All of these are r²SCAN+rVV10's, unless a key names another method. An atom's number is its place in the cell, and a bonded neighbour is any atom within about 1.3 times the sum of the covalent radii, which at a saddle can be a mere contact. Energies count from the surface before the step, with any arriving gas far away. An imaginary wavenumber is from DFT's curvature along a direction that the optimiser's model gave, so its size is a lower limit. Stiff vibrations are the harmonic ones above 1300 cm⁻¹, of the atoms around the reacting bonds alone. A slab's gap and edges are those of the whole thin slab at its k-points, surface states and underside included, so they aren't the material's own. Those points omit Γ, so they can overstate even the slab's gap, and serve only to compare states. Where a molecule has no bound empty level, its LUMO is a state of its box. The dipole is the whole cell's, and is positive where its positive end is on top.", "in_order": [{"state": "the surface before the step", "is": "a minimum", "energy_eV": 0.0, "lengths_Å": {"H73–H74": 3.66, "Ga8–H73": 1.55, "P4–H74": 1.42}, "stiff_vibrations_per_cm": [1944, 2396], "bonded_neighbours_Å": {"P4": "H74 1.42, Ga8 2.43, In7 2.51, In16 2.57", "Ga8": "H73 1.55, P5 2.36, P20 2.40, P4 2.43", "H73": "Ga8 1.55", "H74": "P4 1.42"}, "bader_charges_e": {"P4": -0.13, "Ga8": 0.97, "H73": -0.36, "H74": -0.48}, "gap_eV": {"r²SCAN+rVV10": 1.95, "HSE06-D3(BJ)": 2.4}, "band_edges_from_the_vacuum_eV": {"r²SCAN+rVV10": {"highest_filled": -5.6, "lowest_empty": -3.65}, "HSE06-D3(BJ)": {"highest_filled": -5.83, "lowest_empty": -3.43}}, "dipole_e_Å": -0.04}, {"state": "the path's start", "is": "a minimum", "energy_eV": 0.58, "lengths_Å": {"H73–H74": 3.67, "Ga8–H73": 1.55, "P4–H74": 1.42}}, {"state": "the saddle", "is": "a saddle", "energy_eV": 1.61, "lengths_Å": {"H73–H74": 1.17, "Ga8–H73": 1.68, "P4–H74": 1.7}, "angles_deg": {"Ga8–H73–H74": 75, "P4–H74–H73": 163}, "imaginary_wavenumber_per_cm": 1125, "stiff_vibrations_per_cm": [1333, 1618], "bonded_neighbours_Å": {"P4": "H74 1.70, In7 2.49, In16 2.57, Ga8 2.65", "Ga8": "H73 1.68, H74 1.77, P5 2.31, P20 2.34, P4 2.65", "H73": "Ga8 1.68", "H74": "P4 1.70, Ga8 1.77"}, "bader_charges_e": {"P4": -0.73, "Ga8": 0.92, "H73": -0.31, "H74": 0.04}, "gap_eV": {"r²SCAN+rVV10": 1.93, "HSE06-D3(BJ)": 2.38}, "dipole_e_Å": -0.1}, {"state": "the path's end", "is": "a minimum", "energy_eV": 0.31, "lengths_Å": {"H73–H74": 0.75, "Ga8–H73": 2.85, "P4–H74": 3.54}, "stiff_vibrations_per_cm": [4325], "bonded_neighbours_Å": {"P4": "Ga8 2.31, In7 2.48, In16 2.56", "Ga8": "P4 2.31, P5 2.33, P20 2.35", "H73": "H74 0.75", "H74": "H73 0.75"}, "bader_charges_e": {"P4": -0.81, "Ga8": 0.83, "H73": 0.01, "H74": -0.01}, "gap_eV": {"r²SCAN+rVV10": 1.88, "HSE06-D3(BJ)": 2.32}, "dipole_e_Å": -0.06}, {"state": "the surface after the step", "is": "a minimum", "bonded_neighbours_Å": {"P4": "Ga8 2.31, In7 2.48, In16 2.56", "Ga8": "P4 2.31, P5 2.32, P20 2.34"}, "bader_charges_e": {"P4": -0.8, "Ga8": 0.81}, "gap_eV": {"r²SCAN+rVV10": 1.87, "HSE06-D3(BJ)": 2.31}, "band_edges_from_the_vacuum_eV": {"r²SCAN+rVV10": {"highest_filled": -5.66, "lowest_empty": -3.8}, "HSE06-D3(BJ)": {"highest_filled": -5.88, "lowest_empty": -3.57}}, "dipole_e_Å": -0.1}, {"state": "the leaving gas", "is": "a molecule of H₂", "lengths_Å": {"H73–H74": 0.74}, "stiff_vibrations_per_cm": [4430], "bonded_neighbours_Å": {"H73": "H74 0.74", "H74": "H73 0.74"}, "bader_charges_e": {"H73": 0.0, "H74": 0.0}, "homo_lumo_gap_eV": {"r²SCAN+rVV10": 10.91, "HSE06-D3(BJ)": 11.49}}]}, "structures": {"about": "Positions in Å of the reacting groups and the atoms that hold them, with the vacuum along +z. The slab is periodic in its plane, so two bonded atoms may be printed a cell apart. The minima and saddles are r²SCAN+rVV10's.", "the path's start": "P4 2.16 4.53 15.19; P5 5.84 3.98 15.60; In7 -0.21 5.37 15.10; Ga8 4.30 5.75 15.48; In16 2.03 2.68 13.41; P20 4.07 7.16 13.52; H73 4.22 6.59 16.78; H74 2.17 5.32 14.01", "the saddle": "P4 2.12 4.09 15.75; P5 5.87 3.96 15.59; In7 0.02 5.25 15.11; Ga8 4.25 5.54 15.11; In16 2.06 2.82 13.51; P20 4.01 7.16 13.44; H73 3.78 6.24 16.56; H74 2.95 5.45 16.32", "the path's end": "P4 2.18 4.15 15.71; P5 5.86 4.01 15.56; In7 0.05 5.28 15.09; Ga8 4.03 5.32 14.95; In16 2.02 2.80 13.54; P20 4.02 7.16 13.50; H73 4.53 7.18 17.05; H74 3.96 6.76 17.30"}, "notes_on_the_results": {"doubts": ["The path's start lies 0.58 eV above the surface before the step. No path up to it was converged, so a higher saddle may lie there."]}, "run_times": ["relaxations with the learned potential PET-MAD and D3(BJ) (74 atoms): 28 s on 8 vCPUs (AMD EPYC).", "search for the step's paths with the learned potential PET-MAD and D3(BJ) (74 atoms): 479 s on 16 vCPUs (AMD EPYC).", "r²SCAN+rVV10 relaxation in our DFT code, with the learned potential PET-MAD choosing the steps, 3 runs (72 to 74 atoms): 62 to 187 s each on 16 vCPUs (Intel Xeon).", "r²SCAN+rVV10 single point in our DFT code, with a search for lower electronic states, 7 runs (72 to 74 atoms): 88 to 329 s each on 16 vCPUs (AMD EPYC, Intel Xeon).", "r²SCAN+rVV10 search for saddles and their ends in our DFT code, with the learned potential PET-MAD choosing the steps (74 atoms): 367 s on 16 vCPUs (AMD EPYC).", "r²SCAN+rVV10 relaxation of a molecule in our DFT code, with the learned potential PET-MAD choosing the steps (2 atoms): 29 s on 8 vCPUs (Intel Xeon).", "r²SCAN+rVV10 single point of a molecule in our DFT code, with a search for lower electronic states (2 atoms): 38 s on 8 vCPUs (Intel Xeon).", "rev-vdW-DF2 single point of a molecule in our DFT code, with a search for lower electronic states (2 atoms): 31 s on 8 vCPUs (Intel Xeon).", "RPBE single point of a molecule in our DFT code, with a search for lower electronic states (2 atoms): 19 s on 8 vCPUs (Intel Xeon).", "HSE06-D3(BJ) single point of a molecule in our DFT code, with a search for lower electronic states (2 atoms): 30 s on 8 vCPUs (Intel Xeon).", "ωB97M-V single point of a molecule in our DFT code, with a search for lower electronic states (2 atoms): 74 s on 8 vCPUs (Intel Xeon).", "rev-vdW-DF2 single point in our DFT code, with a search for lower electronic states (74 atoms): 157 s on 16 vCPUs (Intel Xeon).", "RPBE single point in our DFT code, with a search for lower electronic states (74 atoms): 107 s on 16 vCPUs (Intel Xeon).", "HSE06-D3(BJ) single point in our DFT code, with a search for lower electronic states (74 atoms): 570 s on 16 vCPUs (Intel Xeon).", "ωB97M-V single point in our DFT code, with a search for lower electronic states (74 atoms): 2,132 s on 16 vCPUs (Intel Xeon).", "rev-vdW-DF2 single points on 3 structures in our DFT code, with a search for lower electronic states (74 atoms): 231 s on 16 vCPUs (Intel Xeon).", "RPBE single points on 3 structures in our DFT code, with a search for lower electronic states (74 atoms): 267 s on 16 vCPUs (Intel Xeon).", "HSE06-D3(BJ) single points on 3 structures in our DFT code, with a search for lower electronic states (74 atoms): 1,825 s on 16 vCPUs (Intel Xeon).", "ωB97M-V single points on 3 structures in our DFT code, with a search for lower electronic states (74 atoms): 7,525 s on 16 vCPUs (Intel Xeon).", "r²SCAN+rVV10 force constants by finite differences in our DFT code, 4 runs (72 to 74 atoms): 294 to 1,120 s each on 16 vCPUs (AMD EPYC, Intel Xeon).", "r²SCAN+rVV10 force constants by finite differences in our DFT code (2 atoms): 68 s on 8 vCPUs (Intel Xeon)."]}